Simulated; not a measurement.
{"guest": "N", "face": "γ-TiAl(110)", "about": "N on the face and between the atoms under it. That bears on whether it gathers at the face of a growing film of TiAl, or is buried in it. The face was cut from the crystal with a = 2.81, c = 4.06 Å, with Al outermost. Its indices are those of the usual four-atom cell, whose a is √2 times that one. In r²SCAN+rVV10 a thinner clean slab has a lower magnetic state, which isn't used.", "coverage": "1 N atom in the cell, or 1.5 on each nm²", "method": "Plane-wave PAW DFT in VASP 6.6.1, with its usual datasets at 450 eV. rev-vdW-DF2 made the structures, from the proposals of the learned potential PET-MAD. RPBE, BEEF-vdW and r²SCAN+rVV10 are single points on those, with all lengths scaled to each one's own lattice. The face is an ideal one, in a small cell with no other defect, and energies are electronic unless they say otherwise. The slab is Al30Ti24, 11.2 Å thick with its lowest 18 atoms held, in a cell of 0.68 nm² by 24.7 Å. Its k-mesh is 3×3 for structures and 4×4 shifted for energies, which are extrapolated from a Gaussian smearing of 0.2 eV, and have a dipole correction. The slab's runs have no spin, and each state was tested for a magnet from one start in rev-vdW-DF2. Against rev-vdW-DF2's, lengths are +1.2% in RPBE, +0.4% in BEEF-vdW, +0.0% in r²SCAN+rVV10. A depth is measured from the surface that a ball of radius 4 Å traces as it rolls over the film's nuclei. An atom is on the face where that is negative, shallow down to 2.15 Å, and deep from there to 5 Å.", "search": "PET-MAD relaxed 141 starts of the atom, on the face and under it, and found 11 minima that leave the other atoms on their sites. DFT relaxed the lowest few of each zone. A zone's state is the lowest that ended there. Any structure in which whole planes of the film had slid was set aside, even if lower, since these values are for the unfaulted film. PET-MAD then tried 25 bands between near minima, and 48 pushes of the atom. A top is the highest saddle that DFT converged on the lowest route that was found between two states, and was followed down on both sides. A route may begin at any site on the face whose depth is less than −0.8 Å, since moves along the face are taken to be easier. A lower state or route may exist, and a hop this near the face needn't have the bulk's barrier.", "known_errors": ["Our check against measurements, mostly quoted ones, had only lone atoms in pure metals, with no halogen and only two on a lattice site. It added the interstitials' zero-point energies. For the deepest H's energy against the enthalpy of solution in the bulk, in 14 cases (H), rev-vdW-DF2 was off by a mean 0.11 eV (24% of their mean size), and by 21% in the changes between them, which met our mark. The first figure is 42% in RPBE, 52% in BEEF-vdW and 23% in r²SCAN+rVV10. For the face's state against the deepest, beside the enthalpy of segregation, in 15 cases (C, S, Si and H), rev-vdW-DF2 was off by a mean 0.29 eV (23% of their mean size), and by 56% in the changes between them, which missed our mark. The first figure is 25% in RPBE, 25% in BEEF-vdW and 30% in r²SCAN+rVV10. Those on a lattice site were off by 0.70 eV (50%) and 0.75 eV (79%), against measurements that we had marked beforehand as weak.", "For the barriers against measured ones, most of which are of diffusion in the bulk and were set beside the inner hop's, in 15 cases (C, H, N and O), rev-vdW-DF2 was off by a mean 0.24 eV (18% of their mean size), and by 34% in the changes between them, which missed our mark. The first figure is 17% in RPBE, 19% in BEEF-vdW and 19% in r²SCAN+rVV10.", "In random samples, the differences between a case's states and tops moved by a mean 0.01 eV (1% of their mean size) and at most 0.10 eV, in 174 cases, with two more k-points each way in rev-vdW-DF2. Lone atoms' formation energies then moved by a mean 0.01 eV (1% of their mean size) and at most 0.14 eV, in 171 cases. The Bader charges' grid wasn't tested.", "Our DFT code, a second code with its own datasets, differed on the energies between states and tops by a mean 0.02 eV (1% of their mean size) and at most 0.14 eV, in 122 cases, and in r²SCAN+rVV10 by a mean 0.02 eV (1% of their mean size) and at most 0.15 eV, in 122 cases. It didn't repeat the formation energies.", "On lattice sites, a larger slab moved those differences in rev-vdW-DF2 by a mean 0.11 eV (13% of their mean size) and at most 0.53 eV, in 18 cases, and the formation energies by a mean 0.09 eV (5% of their mean size) and at most 0.59 eV, in 20 cases.", "Between the atoms, a larger slab moved those differences in rev-vdW-DF2 by a mean 0.08 eV (4% of their mean size) and at most 0.37 eV, in 9 cases, and the formation energies by a mean 0.05 eV (4% of their mean size) and at most 0.20 eV, in 9 cases.", "With three times the starts, on the same potential, 1 of 119 states and 1 of 15 tops were new or over 0.05 eV lower."], "states": {"on the face": {"formation_energy_eV": {"from": "NH3 less 3/2 H2, in the gas", "rev-vdW-DF2": -1.23, "RPBE": -0.73, "BEEF-vdW": -1.03, "r²SCAN+rVV10": -1.21, "range": "0.50 eV, 48% of their mean size", "signs": "agree"}, "in_rev-vdW-DF2": {"depth_Å": -0.36, "height_over_the_clean_face's_outermost_atoms_Å": -0.06, "nearest_neighbours_Å": {"Ti": [1.95, 1.95], "Al": [1.97, 1.97]}, "bader_charge_e": -1.95, "largest_move_of_a_film_atom_Å": 0.12, "strain_energy_of_the_film_without_its_guests_on_the_structures_mesh_eV": 0.17, "wavenumbers_cm-1": "444 468 514", "it_and_its_neighbours_Å": "N 0.00 0.00 -0.06; Ti -0.47 1.43 -1.30; Ti 0.47 -1.43 -1.30; Al -1.86 -0.63 0.10; Al 1.86 0.63 0.10"}}, "shallow": {"formation_energy_eV": {"from": "NH3 less 3/2 H2, in the gas", "rev-vdW-DF2": -1.55, "RPBE": -0.87, "BEEF-vdW": -1.15, "r²SCAN+rVV10": -1.46, "range": "0.68 eV, 54% of their mean size", "signs": "agree"}, "energy_over_that_on_the_face_eV": {"rev-vdW-DF2": -0.32, "RPBE": -0.14, "BEEF-vdW": -0.12, "r²SCAN+rVV10": -0.25, "range": "0.20 eV, 96% of their mean size", "signs": "agree"}, "in_rev-vdW-DF2": {"depth_Å": 2.04, "height_over_the_clean_face's_outermost_atoms_Å": -2.68, "nearest_neighbours_Å": {"Ti": [2.05, 2.05, 2.06, 2.06], "Al": [2.06, 2.06]}, "bader_charge_e": -2.14, "largest_move_of_a_film_atom_Å": 0.12, "strain_energy_of_the_film_without_its_guests_on_the_structures_mesh_eV": 0.1, "wavenumbers_cm-1": "413 535 579", "it_and_its_neighbours_Å": "N 0.00 0.00 -2.68; Ti 0.45 -1.34 -1.20; Ti -0.45 1.34 -1.20; Ti 0.46 -1.35 -4.16; Ti -0.46 1.35 -4.16; Al 1.95 0.67 -2.71; Al -1.95 -0.67 -2.71"}}, "deep": {"formation_energy_eV": {"from": "NH3 less 3/2 H2, in the gas", "rev-vdW-DF2": -1.37, "RPBE": -0.67, "BEEF-vdW": -0.95, "r²SCAN+rVV10": -1.25, "range": "0.70 eV, 66% of their mean size", "signs": "agree"}, "energy_over_that_on_the_face_eV": {"rev-vdW-DF2": -0.14, "RPBE": 0.06, "BEEF-vdW": 0.08, "r²SCAN+rVV10": -0.04, "range": "0.22 eV, of values near zero", "signs": "differ"}, "in_rev-vdW-DF2": {"depth_Å": 4.85, "height_over_the_clean_face's_outermost_atoms_Å": -5.51, "nearest_neighbours_Å": {"Ti": [2.04, 2.04, 2.04, 2.04], "Al": [2.06, 2.06]}, "bader_charge_e": -2.15, "largest_move_of_a_film_atom_Å": 0.1, "strain_energy_of_the_film_without_its_guests_on_the_structures_mesh_eV": 0.14, "wavenumbers_cm-1": "393 563 587", "it_and_its_neighbours_Å": "N 0.00 0.00 -5.51; Ti -0.46 1.36 -6.96; Ti 0.46 -1.36 -4.06; Ti -0.46 1.36 -4.06; Ti 0.46 -1.36 -6.96; Al 1.95 0.67 -5.51; Al -1.95 -0.67 -5.51"}}}, "barriers": {"rates": "By transition-state theory for one atom, at kT/h over the highest in free energy of the top and the two states, with no tunnelling or count of equivalent paths. Only that atom vibrates, harmonically and as in rev-vdW-DF2, with modes under 50 cm⁻¹ raised to that. At a top it has the two modes across its own motion.", "°C": [200, 300, 400], "from the face to the shallow state": {"route": "PET-MAD's route has 1 saddle.", "inward": {"barrier_eV": {"rev-vdW-DF2": 1.58, "RPBE": 1.63, "BEEF-vdW": 1.68, "r²SCAN+rVV10": 1.79, "range": "0.21 eV, 13% of their mean size"}, "rev-vdW-DF2_zero_point_change_to_the_top_eV": -0.02, "rev-vdW-DF2_prefactor_at_300_°C_per_s": "7.0e+12", "log10_rate_constant_per_s": {"rev-vdW-DF2": [-3.8, -0.9, 1.2], "RPBE": [-4.3, -1.3, 0.8], "BEEF-vdW": [-5.0, -1.8, 0.4], "r²SCAN+rVV10": [-6.1, -2.8, -0.4], "range": [2.3, 1.9, 1.6]}}, "outward": {"barrier_eV": {"rev-vdW-DF2": 1.9, "RPBE": 1.76, "BEEF-vdW": 1.8, "r²SCAN+rVV10": 2.04, "range": "0.28 eV, 15% of their mean size"}, "rev-vdW-DF2_zero_point_change_to_the_top_eV": -0.02, "rev-vdW-DF2_prefactor_at_300_°C_per_s": "7.6e+12", "log10_rate_constant_per_s": {"rev-vdW-DF2": [-7.2, -3.7, -1.2], "RPBE": [-5.7, -2.4, -0.1], "BEEF-vdW": [-6.1, -2.8, -0.4], "r²SCAN+rVV10": [-8.7, -4.9, -2.2], "range": [3.0, 2.5, 2.1]}}, "top_in_rev-vdW-DF2": {"depth_Å": 0.78, "height_over_the_clean_face's_outermost_atoms_Å": -1.4, "nearest_neighbours_Å": {"Ti": [1.84, 1.91], "Al": [1.9, 1.95]}, "bader_charge_e": -1.97, "largest_move_of_a_film_atom_Å": 0.52, "strain_energy_of_the_film_without_its_guests_on_the_structures_mesh_eV": 0.84, "wavenumbers_cm-1": "493 661", "it_and_its_neighbours_Å": "N 0.00 0.00 -1.40; Ti 0.75 1.63 -0.96; Al -1.06 -0.72 -2.80; Ti 1.46 -1.24 -1.39; Al -1.17 -0.61 0.04"}, "minima_on_its_two_sides_in_rev-vdW-DF2": {"outer": {"is": "on the face", "depth_Å": -0.36, "eV_against_the_top_on_the_structures_mesh": -1.59}, "inner": {"is": "shallow", "depth_Å": 1.2, "eV_against_the_top_on_the_structures_mesh": -0.19}}}, "from the shallow state to the deep state": {"route": "PET-MAD's route has 2 saddles, of which DFT tried the highest 2. DFT tried the tops of 2 routes.", "inward": {"barrier_eV": {"rev-vdW-DF2": 2.44, "RPBE": 2.28, "BEEF-vdW": 2.33, "r²SCAN+rVV10": 2.57, "range": "0.29 eV, 12% of their mean size"}, "rev-vdW-DF2_zero_point_change_to_the_top_eV": -0.03, "rev-vdW-DF2_prefactor_at_300_°C_per_s": "8.5e+12", "log10_rate_constant_per_s": {"rev-vdW-DF2": [-12.8, -8.3, -5.1], "RPBE": [-11.1, -6.9, -3.9], "BEEF-vdW": [-11.7, -7.3, -4.3], "r²SCAN+rVV10": [-14.2, -9.4, -6.1], "range": [3.1, 2.5, 2.2]}}, "outward": {"barrier_eV": {"rev-vdW-DF2": 2.26, "RPBE": 2.08, "BEEF-vdW": 2.14, "r²SCAN+rVV10": 2.36, "range": "0.28 eV, 13% of their mean size"}, "rev-vdW-DF2_zero_point_change_to_the_top_eV": -0.03, "rev-vdW-DF2_prefactor_at_300_°C_per_s": "8.5e+12", "log10_rate_constant_per_s": {"rev-vdW-DF2": [-10.8, -6.6, -3.7], "RPBE": [-9.0, -5.1, -2.4], "BEEF-vdW": [-9.6, -5.6, -2.8], "r²SCAN+rVV10": [-11.9, -7.6, -4.5], "range": [2.9, 2.5, 2.1]}}, "top_in_rev-vdW-DF2": {"depth_Å": 3.74, "height_over_the_clean_face's_outermost_atoms_Å": -4.27, "nearest_neighbours_Å": {"Al": [1.83, 1.92], "Ti": [1.88, 1.94]}, "bader_charge_e": -1.98, "largest_move_of_a_film_atom_Å": 0.33, "strain_energy_of_the_film_without_its_guests_on_the_structures_mesh_eV": 0.74, "wavenumbers_cm-1": "409 647", "it_and_its_neighbours_Å": "N 0.00 0.00 -4.27; Al 1.12 0.04 -5.72; Ti -1.68 0.80 -3.95; Al 0.88 0.14 -2.57; Ti -0.56 -1.86 -4.15"}, "minima_on_its_two_sides_in_rev-vdW-DF2": {"outer": {"is": "deep", "depth_Å": 3.86, "eV_against_the_top_on_the_structures_mesh": -0.77}, "inner": {"is": "deep", "depth_Å": 4.85, "eV_against_the_top_on_the_structures_mesh": -2.26}}}}, "run_times": ["rev-vdW-DF2 single points on a crystal at several volumes in VASP (2 atoms): 267 s on 16 vCPUs (Intel Xeon).", "RPBE single points on a crystal at several volumes in VASP (2 atoms): 44 s on 16 vCPUs (AMD EPYC).", "BEEF-vdW single points on a crystal at several volumes in VASP (2 atoms): 256 s on 16 vCPUs (Intel Xeon).", "r²SCAN+rVV10 single points on a crystal at several volumes in VASP (2 atoms): 143 s on 16 vCPUs (AMD EPYC).", "a search with the learned potential PET-MAD, 6 runs (54 to 55 atoms): 4 to 1,060 s each on 16 vCPUs (AMD EPYC).", "rev-vdW-DF2 relaxation of a slab in VASP, with the learned potential PET-MAD choosing the steps, 6 runs (54 to 55 atoms): 551 to 1,431 s each on 16 vCPUs (AMD EPYC, Intel Xeon).", "rev-vdW-DF2 single point on a slab in VASP, with Bader's charges by critic2, 6 runs (54 to 55 atoms): 405 to 771 s each on 16 vCPUs (AMD EPYC).", "RPBE, BEEF-vdW and r²SCAN+rVV10 single points on a slab in VASP, 6 runs (54 to 55 atoms): 2,292 to 4,640 s each on 16 vCPUs (AMD EPYC).", "rev-vdW-DF2 test for spin in VASP (54 atoms): 1,442 s on 16 vCPUs (AMD EPYC).", "rev-vdW-DF2 test for spin, force constants of a guest, and single point without it in VASP, 5 runs (55 atoms): 2,256 to 3,296 s each on 16 vCPUs (AMD EPYC, Intel Xeon).", "rev-vdW-DF2 search for a saddle in VASP, with the learned potential PET-MAD choosing the steps, 4 runs (55 atoms): 1,324 to 1,853 s each on 16 vCPUs (AMD EPYC, Intel Xeon).", "rev-vdW-DF2 relaxations from a saddle's two sides in VASP, with the learned potential PET-MAD choosing the steps, 2 runs (55 atoms): 3,757 to 4,092 s each on 16 vCPUs (AMD EPYC).", "rev-vdW-DF2 relaxation of a molecule, and its single points in four functionals, in VASP, 2 runs (2 to 4 atoms): 132 to 197 s each on 16 vCPUs (AMD EPYC, Intel Xeon)."]}